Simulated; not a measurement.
{"title": "On MgCl₂(10-14), one Mg atom takes 2 NMe₂ in exchange for the surface's halide", "sort": "ligand exchange", "process": "A model of a step in thermal atomic layer etching. Materials and reagents are varied systematically, so this pair needn't be a known or workable etch.", "surface": "MgCl₂(10-14). The reacting atom is one of the top Mg atoms, chosen for its low coordination. It starts with 5 Cl as neighbours, of which no Cl is terminal.", "notation": "Each energy is that of its equation's right side less the left, so it's negative where energy is released. What isn't in square brackets is a gas. NMe₂ is dimethylamide.", "series": [{"series": "On chlorides, heavier halides and chlorinated surfaces, a metal atom takes 2 NMe₂ in exchange for the surface's halide", "what_changes": "the surface", "here": "MgCl₂(10-14)"}, {"series": "On the (10-14) face of a dichloride of the CdCl₂ type, a metal atom takes 2 NMe₂ in exchange for the surface's halide", "what_changes": "the compound", "here": "MgCl₂"}, {"series": "On MgCl₂(10-14), one Mg atom takes 2 of an anionic ligand in exchange for the surface's halide", "what_changes": "the ligand", "here": "NMe₂"}, {"series": "On MgCl₂(10-14), one Mg atom takes one NMe₂ after another", "what_changes": "their number", "here": 2}, {"series": "On chlorides, heavier halides and chlorinated surfaces, a metal atom takes as many NMe₂ as its valence", "what_changes": "the surface", "here": "MgCl₂(10-14)"}], "method": {"slab": "The slab was cut from the crystal, at r²SCAN+rVV10's lattice, as a stoichiometric and nonpolar one whose ending the learned potential PET-MAD chose. Both its sides were relaxed in r²SCAN+rVV10 before its lowest atoms were held. For this record DFT relaxed all but the 18 held atoms of the slab's 72 (Mg₂₄Cl₄₈), in a periodic cell of 13.03 by 13.03 Å at 113° (1.56 nm²) that is 27.5 Å high.", "dft": "Plane-wave PAW DFT in our DFT code, with a cutoff of 570 eV (around which the plane waves fade out), the Γ point alone, Gaussian smearing of 0.02 eV and a dipole correction. Each gas is one molecule in a box, at the same cutoff. Structures were converged on r²SCAN+rVV10's own forces, to 0.03 eV/Å unless a doubt says otherwise, by our optimiser, in which a learned potential only chooses the next point. Each energy is then a single point with a search for lower electronic states, magnetic ones included. The values in HSE06-D3(BJ), rev-vdW-DF2, RPBE and ωB97M-V are such single points on r²SCAN+rVV10's structures, and not those methods' own minima or saddles. RPBE has no dispersion term, so can put a state that dispersion binds, as it does a large adsorbed molecule, far too high.", "search": "Each changed surface was searched with the potential PET-MAD-S 1.6, learned from r²SCAN without spin, with D3(BJ) added, in 144 to 480 relaxations from random starts, short hot dynamics, ligands placed anew and hops of anions. Only forms in which every ligand is whole and bonded to the reacting atom, and no other metal atom has moved by over 1.6 Å, were counted. Those counts include a deeper search, from new starts and with more moves of anions, for the surface with 2 NMe₂ on its Mg atom and 2 Cl fewer and the surface without its Mg atom and 2 Cl. The vacancy was also searched without the limit on moves, which gained 0.1 eV at most. Molecules' shapes and spins were searched with the learned potential OrbMol-v2. DFT relaxed the lowest one or few of each, and its own lowest is given. A lower form may exist.", "crystal": "The bulk crystal is MgCl₂ in the space group R-3m, relaxed in r²SCAN+rVV10, with a 7×7×7 mesh of k-points."}, "known_errors": ["This sort missed our check against the temperatures at which chlorosilanes and TiCl₄ begin to etch fluoride powders, which tests only an order. Over 17 cases, the energy of an atom's whole removal from one flat face in r²SCAN+rVV10 put 28 of 38 like pairs (74%) in the measured order, where the mark was 75% and chance gives 50%. Those cases rest on seven slabs, and no other ligand or sort of surface was tested.", "A search with twice the effort and another seed led DFT to a form of one of the changed surfaces over 0.1 eV lower in 11 of 46 repeated cases (by up to 1.33 eV). Those repeats were made without any deeper search. On halides, slabs with 1.5 to 2.1 times the atoms changed 12 cases' energies by 0.076 eV on average (2.1% of their mean size), and by at most 0.22. VASP, on the same structures and where it found the same total moments, changed 26 cases' energies by 0.035 eV on average (1.3% of their mean size), and by at most 0.18. A finer k-mesh changed 24 cases' energies by 0.007 eV on average (0.2% of their mean size), and by at most 0.08.", "With two or more ligands on the atom, one search alone can miss a far lower form. ", "Molecules and crystals passed our check of the changes between like cases, against measured or tabulated enthalpies, which include the vibrations that these energies lack. r²SCAN+rVV10's mean errors, with their shares of the enthalpies' mean size, were 0.17 eV (5%) for 19 sublimations of halides, 0.10 eV (9%) for 13 gaseous dimers and adducts, 0.31 eV (33%) for 9 gas reactions that each exchange two to four F for Cl (half of it from InF₃ alone) and 0.33 eV (35%) for 4 reactions that form gaseous acetylacetonates. In the first two groups its values mostly lie above the enthalpies. On r²SCAN+rVV10's structures the four shares were 4, 8, 50 and 52% in HSE06-D3(BJ); 11, 10, 39 and 46% in rev-vdW-DF2; 43, 42, 41 and 53% in RPBE; 4, 5, 35 and 24% in ωB97M-V.", "Energies are electronic ones, extrapolated to no smearing, with no zero-point, thermal or entropy terms and no spin–orbit coupling. They hold for this slab and coverage, and the slab's size wasn't varied for this case.", "These are differences between minima. No barrier was calculated, nor any decomposition of the ligands, and each gas is the one written molecule, though some would condense or form larger ones."], "values": [{"quantity": "energy to take up the last ligand from its acid", "definition": "[the surface with 1 NMe₂ on its Mg atom and 1 Cl fewer] + HNMe₂ → [the surface with 2 NMe₂ on its Mg atom and 2 Cl fewer] + HCl", "eV": {"r²SCAN+rVV10": 1.33, "HSE06-D3(BJ)": 1.31, "rev-vdW-DF2": 1.21, "RPBE": 1.6, "ωB97M-V": 1.26}, "agreement": "The 4 methods with dispersion agree on the sign, and span 0.12 eV, or 9% of r²SCAN+rVV10's value. RPBE, without dispersion, has the same sign as r²SCAN+rVV10."}, {"quantity": "energy for the atom to leave with its ligands", "definition": "[the surface with 2 NMe₂ on its Mg atom and 2 Cl fewer] → [the surface without its Mg atom and 2 Cl] + Mg(NMe₂)₂", "eV": {"r²SCAN+rVV10": 4.24, "HSE06-D3(BJ)": 4.33, "rev-vdW-DF2": 3.91, "RPBE": 2.25, "ωB97M-V": 4.34}, "agreement": "The 4 methods with dispersion agree on the sign, and span 0.43 eV, or 10% of r²SCAN+rVV10's value. RPBE, without dispersion, has the same sign as r²SCAN+rVV10."}, {"quantity": "energy for the atom to leave as its plain halide", "definition": "[the starting surface] → [the surface without its Mg atom and 2 Cl] + MgCl₂", "eV": {"r²SCAN+rVV10": 3.39, "HSE06-D3(BJ)": 3.48, "rev-vdW-DF2": 3.07, "RPBE": 1.98, "ωB97M-V": 3.39}, "agreement": "The 4 methods with dispersion agree on the sign, and span 0.41 eV, or 12% of r²SCAN+rVV10's value. RPBE, without dispersion, has the same sign as r²SCAN+rVV10."}, {"quantity": "energy of the whole removal from this site", "definition": "[the starting surface] + 2 HNMe₂ → [the surface without its Mg atom and 2 Cl] + Mg(NMe₂)₂ + 2 HCl", "eV": {"r²SCAN+rVV10": 6.72, "HSE06-D3(BJ)": 6.78, "rev-vdW-DF2": 6.15, "RPBE": 5.21, "ωB97M-V": 6.69}, "agreement": "The 4 methods with dispersion agree on the sign, and span 0.63 eV, or 9% of r²SCAN+rVV10's value. RPBE, without dispersion, has the same sign as r²SCAN+rVV10."}, {"quantity": "energy of the whole removal from the bulk crystal", "definition": "[one Mg atom's share of the bulk crystal] + 2 HNMe₂ → Mg(NMe₂)₂ + 2 HCl", "eV": {"r²SCAN+rVV10": 6.04, "HSE06-D3(BJ)": 6.09, "rev-vdW-DF2": 5.5, "RPBE": 4.75, "ωB97M-V": 6.0}, "agreement": "The 4 methods with dispersion agree on the sign, and span 0.59 eV, or 10% of r²SCAN+rVV10's value. RPBE, without dispersion, has the same sign as r²SCAN+rVV10."}], "states": {"about": "All of these are r²SCAN+rVV10's, unless a key names another method. An atom's number is its place in the cell, and a bonded neighbour is any atom within about 1.3 times the sum of the covalent radii. A slab's gap and edges are those of the whole thin slab at its k-points, surface states and underside included, so they aren't the material's own. Where a molecule has no bound empty level, its LUMO is a state of its box. The dipole is the whole cell's, and is positive where its positive end is on top. Numbers differ from state to state. Positions are those of the reacting atom, its ligands and their bonded neighbours, or of the atoms around a vacancy, with the vacuum along +z.", "each": [{"state": "the starting surface", "formula": "Mg₂₄Cl₄₈", "bonded_neighbours_Å": {"Mg24": "Cl66 2.39, Cl61 2.39, Cl48 2.44, Cl58 2.56, Cl59 2.56"}, "bonds_that_tie_it_to_the_surface_Å": {"Mg24": [2.39, 2.39, 2.44, 2.56, 2.56]}, "bader_charges_e": {"Mg24": 1.74}, "gap_eV": {"r²SCAN+rVV10": 6.11, "HSE06-D3(BJ)": 6.69}, "band_edges_from_the_vacuum_eV": {"r²SCAN+rVV10": {"highest_filled": -7.84, "lowest_empty": -1.73}, "HSE06-D3(BJ)": {"highest_filled": -8.43, "lowest_empty": -1.74}}, "dipole_e_Å": 0.01, "positions_Å": "Mg24 9.83 1.74 13.87; Cl48 9.98 1.96 11.45; Cl58 9.31 4.24 13.98; Cl59 12.34 2.24 13.98; Cl61 10.53 -0.49 14.39; Cl66 7.51 1.51 14.39"}, {"state": "the surface with 1 NMe₂ on its Mg atom and 1 Cl fewer", "formula": "Mg₂₄C₂H₆NCl₄₇", "bonded_neighbours_Å": {"Mg24": "N72 2.08, Cl61 2.43, Cl48 2.46, Cl58 2.57, Cl59 2.59"}, "bonds_that_tie_it_to_the_surface_Å": {"Mg24": [2.43, 2.46, 2.57, 2.59]}, "ligands'_bonds_to_metal_atoms_Å": ["NMe₂: N72–Mg23 2.08, N72–Mg24 2.08"], "rise_from_its_starting_place_Å": 0.14, "bader_charges_e": {"Mg24": 1.73, "N72": -1.42, "sum over the ligands": -0.83}, "gap_eV": {"r²SCAN+rVV10": 4.32, "HSE06-D3(BJ)": 5.02}, "dipole_e_Å": 0.14}, {"state": "the surface with 2 NMe₂ on its Mg atom and 2 Cl fewer", "formula": "Mg₂₄C₄H₁₂N₂Cl₄₆", "other_starts_relaxed_by_dft_lie_higher_by_eV": [0.4, 0.4], "bonded_neighbours_Å": {"Mg24": "N80 2.12, N71 2.12, Cl48 2.49, Cl58 2.66, Cl59 2.67"}, "bonds_that_tie_it_to_the_surface_Å": {"Mg24": [2.49, 2.66, 2.67]}, "ligands'_bonds_to_metal_atoms_Å": ["NMe₂: N71–Mg23 2.09, N71–Mg24 2.12", "NMe₂: N80–Mg15 2.09, N80–Mg24 2.12"], "rise_from_its_starting_place_Å": 0.29, "bader_charges_e": {"Mg24": 1.72, "N71": -1.4, "N80": -1.4, "sum over the ligands": -1.67}, "gap_eV": {"r²SCAN+rVV10": 4.0, "HSE06-D3(BJ)": 4.69}, "band_edges_from_the_vacuum_eV": {"r²SCAN+rVV10": {"highest_filled": -5.41, "lowest_empty": -1.41}, "HSE06-D3(BJ)": {"highest_filled": -6.08, "lowest_empty": -1.4}}, "dipole_e_Å": 0.27, "positions_Å": "Mg15 12.85 0.06 14.03; Mg23 7.10 3.85 14.03; Mg24 9.96 1.94 14.16; Cl48 10.01 2.02 11.68; Cl58 9.53 4.57 14.01; Cl59 12.55 2.57 14.01; N71 7.95 2.11 14.81; C72 7.92 2.35 16.26; C73 7.13 0.93 14.53; H74 8.29 1.49 16.83; H75 6.89 2.54 16.63; H76 8.53 3.22 16.53; H77 6.07 1.08 14.79; H78 7.47 0.05 15.09; H79 7.18 0.68 13.47; N80 10.91 0.15 14.79; C81 10.15 -1.06 14.48; C82 11.11 0.20 16.25; H83 9.93 -1.11 13.42; H84 9.19 -1.10 15.02; H85 10.70 -1.98 14.76; H86 11.66 1.11 16.54; H87 10.15 0.20 16.80; H88 11.67 -0.67 16.63"}, {"state": "HNMe₂", "formula": "C₂H₇N", "bonded_neighbours_Å": {"H1": "N2 1.01"}, "bader_charges_e": {"H1": 0.34, "N2": -1.03}}, {"state": "HCl", "formula": "HCl", "bonded_neighbours_Å": {"H1": "Cl2 1.28"}, "bader_charges_e": {"H1": 0.29, "Cl2": -0.29}}, {"state": "the surface without its Mg atom and 2 Cl", "formula": "Mg₂₃Cl₄₆", "bonded_neighbours_Å": {"Cl46": "Mg20 2.39, Mg17 2.39", "Cl63": "Mg23 2.30, Mg17 2.50", "Cl57": "Mg15 2.29, Mg20 2.50", "Mg17": "Cl46 2.39, Cl63 2.50, Cl49 2.51, Cl56 2.58, Cl44 2.59, Cl32 2.61", "Mg23": "Cl63 2.30, Cl62 2.34, Cl56 2.39, Cl54 2.40", "Mg15": "Cl57 2.29, Cl59 2.34, Cl47 2.39, Cl58 2.40", "Cl56": "Mg23 2.39, Mg14 2.50, Mg17 2.58", "Mg14": "Cl44 2.46, Cl31 2.47, Cl40 2.47, Cl56 2.50, Cl41 2.53, Cl54 2.54"}, "gap_eV": {"r²SCAN+rVV10": 5.61, "HSE06-D3(BJ)": 6.21}, "dipole_e_Å": 0.23, "positions_Å": "Mg14 6.40 6.47 11.41; Mg15 13.34 -0.01 13.90; Mg17 9.42 4.27 11.63; Mg23 6.79 4.21 13.86; Cl46 9.98 1.95 11.47; Cl56 6.86 4.01 11.48; Cl57 12.39 2.07 14.11; Cl63 9.07 4.16 14.10"}, {"state": "Mg(NMe₂)₂", "formula": "MgC₄H₁₂N₂", "bonded_neighbours_Å": {"Mg1": "N11 1.90, N2 1.90"}, "bader_charges_e": {"Mg1": 1.69, "N2": -1.44, "N11": -1.44}, "homo_lumo_gap_eV": {"r²SCAN+rVV10": 3.13, "HSE06-D3(BJ)": 3.74}, "positions_Å": "Mg1 8.30 8.32 10.00; N2 8.66 7.88 8.19; C3 7.76 8.10 7.08; C4 9.88 7.26 7.72; H5 7.48 7.16 6.57; H6 8.19 8.75 6.31; H7 6.82 8.57 7.41; H8 9.69 6.29 7.24; H9 10.58 7.08 8.54; H10 10.40 7.89 6.98; N11 7.95 8.76 11.81; C12 7.34 7.87 12.77; C13 8.26 10.03 12.43; H14 6.41 8.28 13.18; H15 8.00 7.67 13.63; H16 7.10 6.90 12.32; H17 7.35 10.53 12.83; H18 8.72 10.73 11.72; H19 8.95 9.92 13.28"}, {"state": "MgCl₂", "formula": "MgCl₂", "bonded_neighbours_Å": {"Mg1": "Cl3 2.17, Cl2 2.17"}, "bader_charges_e": {"Mg1": 1.7, "Cl3": -0.85}}]}, "run_times": ["r²SCAN+rVV10 relaxation in our DFT code, with the learned potential PET-MAD choosing the steps, 7 runs (69 to 88 atoms): 32 to 129 s each on 16 vCPUs (AMD EPYC, Intel Xeon).", "r²SCAN+rVV10 single point in our DFT code, with a search for lower electronic states, 7 runs (69 to 88 atoms): 41 to 187 s each on 16 vCPUs (AMD EPYC, Intel Xeon).", "search for low forms with the learned potential PET-MAD and D3(BJ), 7 runs (69 to 88 atoms): 420 to 1,241 s each on 16 vCPUs (AMD EPYC, Intel Xeon).", "search for low forms with the learned potential PET-MAD and D3(BJ) (72 atoms): 711 s on 32 vCPUs (AMD EPYC).", "rev-vdW-DF2 single point in our DFT code, with a search for lower electronic states, 5 runs (69 to 88 atoms): 30 to 47 s each on 16 vCPUs (AMD EPYC).", "RPBE single point in our DFT code, with a search for lower electronic states, 5 runs (69 to 88 atoms): 20 to 127 s each on 16 vCPUs (AMD EPYC, Intel Xeon).", "HSE06-D3(BJ) single point in our DFT code, with a search for lower electronic states, 3 runs (69 to 72 atoms): 12 to 16 s each on one H200.", "ωB97M-V single point in our DFT code, with a search for lower electronic states, 3 runs (69 to 72 atoms): 26 to 29 s each on one H200.", "HSE06-D3(BJ) single point in our DFT code, with a search for lower electronic states, 2 runs (80 to 88 atoms): 220 to 245 s each on 16 vCPUs (AMD EPYC).", "ωB97M-V single point in our DFT code, with a search for lower electronic states, 2 runs (80 to 88 atoms): 1,694 to 2,395 s each on 16 vCPUs (Intel Xeon).", "search for a molecule's low forms with the learned potential OrbMol-v2, 4 runs (2 to 19 atoms): 8 to 60 s each on 8 vCPUs (AMD EPYC).", "r²SCAN+rVV10 relaxation of a molecule in our DFT code, with the learned potential OrbMol-v2 choosing the steps, 4 runs (2 to 19 atoms): 13 to 24 s each on 16 vCPUs (AMD EPYC).", "r²SCAN+rVV10 single point of a molecule in our DFT code, with a search for lower electronic states, 4 runs (2 to 19 atoms): 36 to 159 s each on 8 vCPUs (AMD EPYC, Intel Xeon).", "rev-vdW-DF2 single point of a molecule in our DFT code, with a search for lower electronic states, 4 runs (2 to 19 atoms): 21 to 119 s each on 8 vCPUs (AMD EPYC, Intel Xeon).", "RPBE single point of a molecule in our DFT code, with a search for lower electronic states, 4 runs (2 to 19 atoms): 9 to 25 s each on 8 vCPUs (AMD EPYC, Intel Xeon).", "HSE06-D3(BJ) single point of a molecule in our DFT code, with a search for lower electronic states, 3 runs (2 to 10 atoms): 17 to 29 s each on 8 vCPUs (AMD EPYC).", "ωB97M-V single point of a molecule in our DFT code, with a search for lower electronic states, 3 runs (2 to 10 atoms): 52 to 83 s each on 8 vCPUs (AMD EPYC).", "HSE06-D3(BJ) single point of a molecule in our DFT code, with a search for lower electronic states (19 atoms): 89 s on 16 vCPUs (Intel Xeon).", "ωB97M-V single point of a molecule in our DFT code, with a search for lower electronic states (19 atoms): 246 s on 16 vCPUs (Intel Xeon).", "r²SCAN+rVV10 single point of the bulk crystal in our DFT code, with a search for lower electronic states (3 atoms): 4 s on 16 vCPUs (AMD EPYC).", "rev-vdW-DF2 single point of the bulk crystal in our DFT code, with a search for lower electronic states (3 atoms): 4 s on 16 vCPUs (AMD EPYC).", "RPBE single point of the bulk crystal in our DFT code, with a search for lower electronic states (3 atoms): 4 s on 16 vCPUs (AMD EPYC).", "HSE06-D3(BJ) single point of the bulk crystal in our DFT code, with a search for lower electronic states (3 atoms): 69 s on 16 vCPUs (AMD EPYC).", "ωB97M-V single point of the bulk crystal in our DFT code, with a search for lower electronic states (3 atoms): 16 s on one H200."]}